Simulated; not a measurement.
{"formula": "RbMnZrF7", "space_group": "Cmcm", "property": "lattice thermal conductivity", "of": {"temperature_K": 300}, "method": {"name": "harmonic phonons by finite displacements in r²SCAN+U", "program": "Our DFT code for the forces and phonopy 4.13 for the interpolation, with our own scripts for the force constants and sums", "known_error": "In our tests of r²SCAN, 11 of 136 crystals with a measured structure had an imaginary mode, and in 7 crystals whose lowest mode was at 20i to 73i cm⁻¹, VASP's lay within 9 cm⁻¹ of it."}, "notes": ["Its magnetic state has less symmetry than its space group, as has any distortion that comes with it, which can split modes, and where it makes two kinds of one named point, the softer is listed.", "Wavevectors q are in the reciprocal axes of the conventional cell.", "The remaining notes are on the crystal's structure and ground state.", "A measured crystal that otherwise matches it is reported with a distortion to a lower symmetry, which the calculated one lacks.", "In our tests on five chlorides and bromides, the gap in r²SCAN with a U was up to 1.5 eV too narrow. We have tested no fluoride, whose gap may be several eV too narrow.", "r²SCAN+U can choose the wrong magnetic order, or give one to a crystal that really has none."], "caution": "The crystal's structure or ground state is in some doubt; see the notes after the results.", "values": {"conductivity_W_per_m_K": null}, "structure": {"cell": {"a": 6.669, "b": 10.957, "c": 8.31}, "sites": [["Rb", "4a", 0, 0, 0], ["Mn", "4c", 0, 0.3083, 0.25], ["Zr", "4c", 0, 0.6917, 0.25], ["F", "4c", 0, 0.505, 0.25], ["F", "8f", 0, 0.2983, 0.5061], ["F", "8g", 0.1829, 0.8487, 0.25], ["F", "8g", 0.1984, 0.1419, 0.25]], "relaxed_in": "r²SCAN+U (U = 1.7 eV on Mn)", "starting_structure": "a measured one from the Crystallography Open Database"}, "ground_state": {"method": "r²SCAN+U", "program": "our DFT code", "energy_above_hull_meV_per_atom": 0, "magnetic_order": "antiferromagnetic", "kind_of_order_is_decided_in_this_method": false}, "notes_on_the_results": {"notes": ["No conductivity was calculated, since the Boltzmann equation needs every phonon to be real.", "There are imaginary modes at 4 of the 8 wavevectors that were calculated. The lowest calculated mode is 29i cm⁻¹ at q = (1/2, 1/2, 0). It has 80% of its kinetic energy on F and 20% on Rb. F moves furthest. So the crystal would distort at 0 K, unless zero-point motion prevents it. Heat can make such a structure stable, which harmonic phonons can't show.", "The remaining notes are on the crystal's structure and ground state.", "The crystal's relaxation began in space group P2_1/m with 20 atoms in the primitive cell, and ended within 0.03 Å of the higher symmetry of space group Cmcm.", "The magnetic order is undecided, since the lowest states are too close to rank with confidence.", "The gap depends on the order: in r²SCAN+U and on the same k-points, another state, with a net moment of 5.0 μB per formula unit, has a gap that is 0.28 eV narrower."]}, "run_times": {"this_property": ["Our DFT code, r²SCAN+U single point, 286 runs (spin-polarised): from 18 s (40 atoms, 32 k-points) to 97 s (80 atoms, 16 k-points) on 16 vCPUs, summing to 3.7 h.", "Our DFT code, PBEsol+U single point, 2 runs (40 atoms, spin-polarised): 13 s (24 k-points) and 29 s (72 k-points) on 16 vCPUs (AMD EPYC).", "Our DFT code, PBEsol+U relaxation (40 atoms, 24 k-points, spin-polarised, 4 steps): 21 s on 16 vCPUs (AMD EPYC).", "Our DFT code, PBEsol+U single point with band energies, 2 runs (40 atoms, 72 k-points, spin-polarised): 67 s (bands at 67 k-points) and 83 s (bands at 96 k-points) on 16 vCPUs (AMD EPYC).", "Our DFT code, PBEsol+U DFPT permittivity and Born charges with their ground state (40 atoms, 24 k-points, further k-points of its own for the field's response, spin-polarised): 90 s on 16 vCPUs (AMD EPYC).", "phonopy, phonon spectrum and thermal properties from given force constants (20 atoms): 9 s on 4 vCPUs (AMD EPYC).", "phonopy, phonon density of states from given force constants (20 atoms): 4 s on 4 vCPUs (AMD EPYC).", "Together these used 60 vCPU-hours."]}}